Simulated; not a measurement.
{"formula": "Rh2CrGa", "space_group": "Fm-3m", "property": "altermagnetism and spin splitting", "method": {"name": "r²SCAN", "program": "dft", "known_error": "Its classing of a given order agreed with a second analysis for all 137 antiferromagnets in our tests, so it is as sure as the calculated order and structure."}, "notes": ["In the calculated order, spins are opposed in half of the Cr–Cr pairs at 4.26 Å and in all at 6.02 Å. The real crystal's pattern can be another.", "The remaining notes are on the crystal's structure and ground state.", "r²SCAN can give a metal moments that are too large, or that the real one lacks, and can choose the wrong order."], "values": {"is_altermagnet": false, "largest_spin_moment_within_a_sphere_μB": 2.93}, "structure": {"cell": {"a": 6.018}, "sites": [["Rh", "8c", 0.25, 0.25, 0.25], ["Cr", "4a", 0, 0, 0], ["Ga", "4b", 0.5, 0.5, 0.5]], "relaxed_in": "r²SCAN", "starting_structure": "a calculated one from the Open Quantum Materials Database"}, "ground_state": {"method": "r²SCAN", "program": "dft", "energy_above_hull_meV_per_atom": 0, "magnetic_order": "antiferromagnetic"}, "notes_on_the_results": {"notes": ["It isn't an altermagnet, since a translation takes one spin's atoms to the other's, which makes the two spins' bands the same at every k-point. None of the orders that were searched is one."]}}